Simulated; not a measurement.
{"formula": "La2Pd3Sn2", "space_group": "C2/m", "property": "optical response and colour of a metal", "method": {"name": "r²SCAN", "program": "dft", "known_error": "In our tests on 21 metals, its reflectance near 633 nm missed the measured one by 4 percentage points in the median, but by 19 to 28 in copper, TiN and AuAl₂, and in an earlier test by 38 in VN."}, "notes": ["The spectrum is that of independent particles, without local fields or spin–orbit coupling. The free electrons' damping isn't calculated, but taken as 0.1 eV. The transitions between bands are smeared by 0.1 eV, and their lifetimes, which would smooth peaks and dips, are left out.", "A reflectance is a flat surface's at normal incidence, and the colour is that of its mirror reflection in daylight. They and ε are means over polarisations. The film is free-standing and has that mean ε, and the sunlight is AM1.5G. The sphere is far smaller than the wavelength, and a value for a range is a mean over photon energy.", "r²SCAN misplaces the f levels of La, so the transitions from or to them are unreliable.", "The lowest plasmon is taken as the first energy at which ε₁ rises through zero with an ε₂ under 2, or under 5 if that zero is sharp. The strongest peak of energy loss can lie far higher. Over 8 eV ε₁ often grazes zero, so the plasmon can be many eV wide, and another zero could have counted. Its energy hasn't been tested against measurement."], "structure": {"cell": {"a": 11.613, "b": 4.238, "c": 7.234, "beta": 114.24}, "sites": [["La", "4i", 0.3722, 0, 0.2416], ["Pd", "2a", 0, 0, 0], ["Pd", "4i", 0.1023, 0, 0.4318], ["Sn", "4i", 0.3455, 0, 0.7593]], "relaxed_in": "r²SCAN", "starting_structure": "a calculated one from the Alexandria database"}, "values": {"unscreened_plasma_energy_of_free_electrons_eV": 3.57, "least_unscreened_plasma_energy_over_polarisations_eV": 2.32, "polarisation_of_plasmon_and_onset": "in the direction in which the crystal conducts best", "lowest_plasmon_eV": 12.23, "interband_onset_eV": null, "reflectance_percent": {"450 nm": 51, "550 nm": 51, "633 nm": 55, "650 nm": 56}, "permittivity_at_633_nm": {"ε1": -1.7, "ε2": 18}, "interband_ε2": {"0.5 eV": 39, "0.75 eV": 41, "1 eV": 29, "1.25 eV": 26, "1.5 eV": 25, "2 eV": 18, "3 eV": 11, "5 eV": 7.4}, "plasmonic_quality_−ε1/ε2_at_633_nm": 0.09, "colour_CIELAB": {"L*": 77, "a*": 2, "b*": 2, "C*": 3}, "sunlight_absorbed_by_an_opaque_piece_percent": 44, "daylight_through_a_10_nm_film_percent": 28, "width_of_hyperbolic_range_eV": 0.0, "absorption_of_a_small_sphere_in_water_um2_per_um3": {"400 to 700 nm": 18, "700 to 1350 nm": 5.1}, "mean_interband_ε2_from_800_to_2500_nm": 32}, "ground_state": {"method": "r²SCAN", "program": "dft", "energy_above_hull_meV_per_atom": 83, "magnetic_order": "none"}, "notes_on_the_results": {"notes": ["The free electrons' plasma energy is 3.57 eV (5.0 along b, 2.7 perpendicular to the bc plane and 2.3 along c). The plasmon is given for light polarised in the direction in which the crystal conducts best. That polarisation's ε₁ first rises through zero at 3.51 eV, but with an ε₂ of 7.7 that is too damped to count as a plasmon. The lowest zero that is sharp, or has little loss, is the plasmon at 12.23 eV.", "For light polarised in the direction in which the crystal conducts best, the ε₂ of the transitions between bands is already over 1 at 0.3 eV, the lowest energy that is looked at, so no onset is given. A clear window, in which it stays under 1 just above the plasmon, is looked for only where the plasmon lies under 5 eV.", "At 633 nm, by axis, ε is −8.4 + 15i along b, −0.15 + 22i at 37° from c and 3.5 + 17i at 13° from a. Depending on the polarisation, the reflectance runs from 48 to 62%, a contrast of 14 points.", "The absorption of a small sphere of it in water has no strong, clear peak between 0.5 and 5 eV, but rises to 64 μm² per μm³ by 5 eV. The sphere's plasmon needs ε₁ near −3.5 and a small ε₂.", "From 0.37 eV to 3.25 eV, ε₁ is negative for one polarisation and positive for another, and that is the widest of several such stretches. But to count as hyperbolic it has to be larger in size than ε₂ in both, and no such range is 0.05 eV wide. Within that stretch it comes nearest at 0.64 eV, where ε is −28 + 48i along b and 18 + 42i at 13° from c."]}, "run_times": {"this_property": ["r²SCAN single point with independent-particle optics (7 atoms, 400 k-points, 200-point k-mesh for the optics, 138 bands, k·p interpolation between the k-points): 2.1 min on 4 vCPUs (AMD EPYC)."]}}